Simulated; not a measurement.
{"what": "The least recoil energy that knocks InCl off a surface, as in sputtering and in the ion step of plasma atomic layer etching", "surface": "a rearranged form of amorphous InGaZnO₄ with OH, then modified (added HCl: 8 in the cell, or 6.9 per nm²)", "kick": "It's given to the group InCl, led by its In, with ligands that it shared with its neighbours, along the outward normal. All its atoms get the same velocity, whereas a real collision usually hits one. Of a recoil of the In alone, only 76% would be the motion of the group as a whole, so its threshold could be quite different.", "series": "Other records change the material, its ending, the modifier, its coverage, the kicked atoms or the angle.", "method": "Born–Oppenheimer molecular dynamics in plane-wave PAW DFT, with r²SCAN in VASP, a cutoff of 400 eV and no dipole correction. It has Γ alone, Gaussian smearing of 0.08 eV, whose free energy it follows, and the PAW files Cl, Ga_d, H, In_d, O and Zn.", "search": "The kicked atoms are given one common velocity, and the rest start still, at 0 K. Velocity Verlet moves them on VASP's forces, with no thermostat and a time step that keeps each move under about 0.1 Å. As bonds stretch, the electrons are solved again from spin-polarised starts, and a lower state is taken. A trial near the threshold then goes back to about where that state became the lower. The energy that it still gains is added to the outward motion of the kicked atoms and their ligands. A trial ends once the leading atom has turned back, or has come clear, with whatever it carries, by 2.5 Å more than the covalent radii's sum and at least 4 Å, or by 0.8 Å less once it's over the whole slab and pulled by under 0.2 eV/Å. One that does neither in 1.6 ps or 700 steps, or that nears the slab's next image, counts as not leaving. One that is clear counts as leaving if it has energy to spare. That is its kinetic energy along the normal, less the binding that remains and the numerical drift of the total energy, of which a hot molecule, or one with atoms that weren't kicked, is charged only its rise's share. The binding comes from the slab and the fragment calculated apart, each neutral and as it stands. Kicks are tried until one that takes it off and one that doesn't lie within 6%. That assumes that a stronger kick never does less, which can fail where the atom runs into others or can take them with it. Where that seemed likely, a weaker kick was tried too.", "limits": "This is one site and one direction, and counts only the first flight. What leaves is taken to be neutral, and the electrons stay in their lowest state that was found. Their total spin is free to change, which a real flight may be too quick for, and would then cost more. There are no vibrations, which would spread the threshold, and no spin–orbit coupling, which would lower it for a heavy open-shell atom. It isn't the ion energy at which sputtering begins, since an ion passes on only part of its energy, and that has to be turned outwards.", "check_against_measurements": "Three thresholds in r²SCAN were checked against electron-beam damage. A threshold's largest part is the energy to free an atom, which was checked by 24 elements' cohesive energies, without zero-point or spin–orbit terms. In r²SCAN those are a mean of 0.36 eV (6%) off, and the differences between elements 0.51 eV (25%), of which 94% have the right sign. The three thresholds meet the marks that were set beforehand, and those differences miss theirs, of 20%. Neither check has a surface of this sort, so it's unchecked.", "slab": "Ga₁₂In₁₂Zn₁₂Cl₈H₂₂O₅₅, over 116 Å². The slab was cut from a glass that the learned potential PET-MAD-S 1.6 quenched from the melt, and that r²SCAN+rVV10 relaxed to zero stress. Its lower part is held, and carries three split water molecules. That potential placed the water, and annealed the slab, and r²SCAN+rVV10 then chose among several forms. This is one patch of 1.2 nm² of one glass, whose sites differ from each other and from other patches'. All that, and any count in its name, describes the surface as it was first made. A further search with nothing added, on learned potentials and then in DFT, found a rearranged form, which is the start here. Its energy against the first, in eV a cell, is -0.44 in r²SCAN+rVV10, -0.20 in RPBE and -0.43 in rev-vdW-DF2. Back bonds broken: 3 Ga–O, 2 In–O and 1 Zn–O. New ones: 2 In–O, 1 Ga–O and 1 Zn–O. A real surface needn't have this form. The modified layer is the lowest, in r²SCAN+rVV10 in our DFT code, of those that learned potentials proposed after 14,139 trial structures. A plasma leaves a layer that is less ordered, and often thicker. Its lattice is r²SCAN+rVV10's, from our DFT code. Its free atoms were relaxed in r²SCAN in VASP, to a largest force of 0.04 eV/Å.", "threshold_in_r²SCAN": {"eV": 11.0, "between_eV": [10.68, 11.27], "found": "as the middle of those two kicks, to within 2.7%", "the_In_leaves_just_above_it_as": "InCl(OH)₂"}, "the_kicked_atoms": {"about": "In r²SCAN, before the kick. Bonds are judged by distance, up to 1.25 times the covalent radii's sum, but none is counted between a compound's cations, and only one for an H on a non-metal. Bader's charges scatter by about 0.1 e between like atoms.", "kicked_mass_Da": 150.3, "depth_of_the_In_under_the_highest_atom_Å": 5.41, "bonds_to_the_rest_Å": {"In–O": [2.17, 2.18, 2.19, 2.19, 2.27], "Cl–Zn": [2.35]}, "bonds_within_the_group_Å": {"In–Cl": [2.54]}, "in_the_way": "Going straight, a kicked In would pass 2.22 Å from Zn 78. They're 3.96 Å apart at rest, and their covalent radii sum to 2.64. So it probably has to squeeze past, and the threshold may not be a measure of its bonds alone.", "Bader_charges_e": {"the_kicked_In": 1.93, "the_whole_group": 1.31, "mean_of_the_atoms_that_hold_it": {"O": -1.32, "Zn": 1.15}}, "the_slab's_gap_on_these_k_points_eV": 2.14}, "frozen_removal_energy": {"about": "The energy to take the kicked atoms far away with every atom frozen, theirs and the slab's, as single points on the r²SCAN structure. The slab and the free atoms are each neutral, and each the lowest that a few starting spins led to. The other methods start from r²SCAN's electronic states, and only rVV10 has long-range dispersion. Nothing relaxes, so it's more than a desorption energy.", "eV": {"r²SCAN": 9.23, "r²SCAN+rVV10": 9.66, "PBEsol": 8.83, "RPBE": 6.76, "HSE06": 9.32}, "the_methods": "agree that it costs energy", "spread_eV": 2.9, "spread_%_of_r²SCAN's": 31.4, "moments_in_r²SCAN_μB": {"free InCl": 0, "the slab that is left": 2.0}}, "trials_in_r²SCAN": [{"kick_eV": 10.68, "outcome": "the In was still attached when the time ran out", "after_fs": 945, "steps_calculated": 701, "highest_rise_of_the_group's_centre_Å": 7.83, "drift_of_the_total_energy_%_of_the_kick": 19.3}, {"kick_eV": 11.27, "outcome": "InCl(OH)₂ leaves", "after_fs": 636, "steps_calculated": 425, "highest_rise_of_the_group's_centre_Å": 8.62, "binding_that_remains_eV": 0.18, "spare_eV": 0.16, "drift_of_the_total_energy_%_of_the_kick": 11.3}, {"kick_eV": 11.89, "outcome": "InCl(OH)₂ leaves", "after_fs": 565, "steps_calculated": 377, "highest_rise_of_the_group's_centre_Å": 9.09, "binding_that_remains_eV": 0.15, "spare_eV": 0.88, "drift_of_the_total_energy_%_of_the_kick": 9.1}, {"kick_eV": 12.54, "outcome": "InCl(OH)₂ leaves", "after_fs": 519, "steps_calculated": 346, "highest_rise_of_the_group's_centre_Å": 9.36, "binding_that_remains_eV": 0.24, "spare_eV": 1.37, "drift_of_the_total_energy_%_of_the_kick": 8.4}, {"kick_eV": 13.23, "outcome": "InCl(OH)₂ leaves", "after_fs": 484, "steps_calculated": 325, "highest_rise_of_the_group's_centre_Å": 9.45, "binding_that_remains_eV": 0.27, "spare_eV": 1.88, "drift_of_the_total_energy_%_of_the_kick": 7.9}], "the_slowest_flight_that_left": {"about": "In r²SCAN, after the kick of 11.27 eV. The rise, the kinetic energy and the pull are along the normal, for the centre of mass of the kicked atoms with any ligands that hung on them, less any that have broken away. Their moment is that within the PAW spheres, which hold only part of it.", "columns": ["fs", "rise_Å", "kinetic_energy_eV", "the_cell's_potential_energy_eV", "pull_back_eV_per_Å", "moment_μB"], "rows": [[14.8, 0.55, 9.99, 1.13, 3.88, 0.0], [28.3, 1.01, 7.98, 2.7, 4.79, 0.0], [46.3, 1.53, 5.24, 4.52, 5.48, 0.0], [67.3, 2.01, 2.98, 5.15, 3.03, 0.0], [94.3, 2.52, 2.64, 5.75, 1.78, 0.0], [124.3, 3.0, 1.54, 5.76, 1.55, 0.0], [160.3, 3.51, 1.5, 6.11, 0.41, 0.0], [196.3, 4.0, 1.63, 6.58, -1.69, 0.0], [229.3, 4.51, 1.81, 7.13, 1.01, 0.0], [265.3, 5.02, 1.67, 6.75, -1.07, 0.0], [299.8, 5.51, 1.17, 7.04, 2.65, 0.0], [343.3, 6.0, 1.08, 7.11, 1.27, 0.0], [394.3, 6.52, 1.02, 7.63, -1.36, 0.0], [440.8, 7.02, 0.87, 7.43, -2.28, 0.0], [490.3, 7.51, 0.39, 7.45, 0.23, 0.0], [553.97, 8.0, 0.24, 7.65, -1.8, 0.0], [622.97, 8.5, 0.49, 8.44, -2.98, 0.0]], "hardest_pull_eV_per_Å": 5.52, "at_a_rise_of_Å": 1.45, "as_InCl(OH)₂_comes_clear": {"angle_from_the_normal_deg": 5, "kinetic_energy_of_its_sideways_motion_eV": 0.0, "kinetic_energy_of_its_rotation_and_vibration_eV": 0.69, "kinetic_energy_of_the_slab_eV": 2.95, "largest_move_of_an_atom_of_the_slab_Å": 6.1}}, "tests_of_the_method": {"The frozen removal energy in r²SCAN on a shifted 2×2 mesh": {"eV": 9.25, "difference_eV": 0.02, "difference_%": 0.2}}, "structure": {"about": "In Å, with atoms counted from 0.", "cell": [[10.829, 0.0, 0.0], [0.318, 10.751, 0.0], [0.0, 0.0, 29.7]], "symbols": ["O", "O", "Zn", "Zn", "O", "In", "In", "O", "O", "O", "Zn", "O", "O", "In", "Ga", "Ga", "O", "O", "O", "O", "O", "Zn", "O", "In", "In", "O", "O", "O", "O", "In", "O", "In", "Zn", "O", "Ga", "Zn", "In", "O", "Zn", "O", "O", "H", "H", "O", "H", "H", "O", "H", "H", "In", "O", "O", "O", "O", "Ga", "O", "O", "Zn", "O", "O", "Ga", "O", "O", "O", "Ga", "Ga", "In", "Zn", "Zn", "In", "In", "Ga", "O", "O", "O", "Ga", "O", "O", "Zn", "Zn", "O", "O", "O", "O", "Ga", "Ga", "Ga", "O", "O", "O", "O", "O", "O", "O", "O", "O", "O", "H", "H", "H", "Cl", "H", "Cl", "H", "H", "H", "H", "Cl", "H", "Cl", "H", "H", "Cl", "Cl", "H", "H", "H", "Cl", "Cl", "H", "H"], "positions": [[8.868, 9.608, 3.05], [4.489, 2.702, 5.114], [3.717, 7.121, 3.902], [6.086, 3.032, 4.03], [6.423, 4.947, 3.963], [3.377, 4.463, 5.578], [2.622, 1.39, 5.402], [1.716, 3.176, 5.243], [3.888, 10.652, 4.162], [0.259, 7.92, 5.051], [0.766, 6.134, 4.088], [2.601, 5.678, 4.016], [10.501, 5.272, 5.447], [7.698, 0.346, 4.124], [4.83, 9.322, 5.173], [9.493, 8.29, 4.071], [5.386, 7.717, 4.442], [3.435, 8.628, 6.243], [8.09, 4.944, 6.619], [6.345, 10.305, 5.376], [8.415, 7.617, 5.45], [1.709, 9.127, 5.236], [9.246, 10.39, 5.787], [6.727, 6.307, 5.645], [10.23, 7.105, 6.838], [7.258, 2.042, 5.269], [2.184, 5.177, 7.183], [3.678, 0.929, 7.12], [9.913, 2.411, 6.734], [0.573, 3.853, 6.89], [4.987, 5.459, 6.582], [7.68, 9.351, 6.783], [4.381, 7.154, 7.381], [0.994, 0.127, 5.881], [10.218, 0.599, 6.681], [8.079, 2.971, 6.749], [5.629, 1.426, 6.6], [6.286, 7.765, 7.385], [2.419, 8.978, 7.968], [6.467, 2.804, 7.964], [10.09, 6.826, 2.95], [9.985, 6.903, 2.0], [9.552, 5.044, 5.396], [6.706, 1.677, 2.732], [6.159, 1.301, 2.038], [6.772, 5.285, 3.134], [2.513, 8.651, 3.381], [1.832, 8.44, 2.737], [3.297, 10.146, 3.561], [2.244, 5.266, 9.28], [0.569, 8.505, 7.816], [3.231, 7.309, 8.913], [10.42, 5.424, 8.213], [7.102, 5.716, 9.178], [10.25, 9.308, 9.032], [8.778, 8.285, 8.39], [6.571, 0.104, 8.048], [5.749, 4.622, 8.216], [2.441, 10.335, 9.327], [1.479, 2.348, 8.282], [2.823, 1.154, 8.709], [9.885, 0.329, 8.531], [4.088, 1.596, 10.044], [8.82, 3.016, 9.371], [8.761, 4.903, 8.829], [7.16, 7.566, 9.215], [7.271, 1.517, 9.444], [3.317, 7.632, 13.342], [9.27, 0.73, 12.19], [1.651, 2.565, 12.343], [10.706, 2.121, 9.579], [4.645, 3.294, 10.688], [7.831, 7.868, 11.166], [0.247, 1.173, 11.404], [10.034, 6.606, 12.715], [7.917, 3.865, 11.498], [7.993, 0.115, 10.809], [1.038, 3.826, 10.557], [13.978, 4.2, 15.624], [1.803, 10.186, 11.196], [6.442, 2.957, 10.869], [6.101, 9.098, 9.762], [9.128, 5.115, 10.801], [10.975, 8.937, 10.673], [8.172, 6.839, 12.651], [7.097, 9.563, 11.311], [0.012, 5.21, 11.523], [7.284, 5.189, 12.668], [15.508, -3.96, 16.846], [3.569, 3.582, 12.162], [1.274, 6.39, 10.809], [8.744, 2.591, 12.573], [12.915, 8.968, 12.72], [0.161, 4.013, 13.029], [2.838, 0.785, 12.001], [4.168, 4.44, 9.375], [4.347, 8.335, 14.879], [4.019, -4.536, 17.285], [3.704, 7.503, 9.756], [4.069, 3.745, 12.997], [4.615, 6.915, 11.688], [9.492, 3.038, 13.027], [9.613, -0.867, 13.654], [15.718, -2.049, 14.613], [10.492, 6.969, 13.487], [0.411, 4.458, 13.856], [6.195, 9.807, 9.047], [13.796, 4.539, 17.756], [4.531, 7.719, 15.662], [16.037, 4.051, 14.707], [3.709, 1.119, 10.896], [1.377, 9.17, 13.352], [7.558, 7.555, 14.605], [5.684, -0.399, 12.991], [3.309, 0.426, 12.768], [0.998, 7.331, 10.738], [-0.443, 8.86, 11.445], [12.884, 6.024, 14.512], [12.834, 2.301, 14.846], [16.185, -4.563, 16.508], [6.616, 5.031, 13.365]], "held_atoms": [0, 1, 2, 3, 4, 5, 6, 7, 8, 9, 10, 11, 12, 13, 14, 15, 16, 17, 18, 19, 20, 21, 22, 23, 24, 25, 26, 27, 28, 29, 30, 31, 32, 33, 34, 35, 36, 37, 38, 39, 40, 41, 42, 43, 44, 45, 46, 47, 48], "kicked_atoms": [69, 118], "direction_of_the_kick": [0, 0, 1], "moves_of_over_0.2_Å_by_the_end_of_the_trial_at_11.27_eV": {"O 58": [0.41, -0.08, 0.17], "O 62": [-0.24, 0.25, 0.29], "O 63": [0.01, 0.05, 0.24], "In 66": [0.21, -0.1, -0.04], "Zn 67": [-0.26, 0.74, 0.7], "Zn 68": [0.14, -0.28, 0.13], "In 69": [-0.32, -1.06, 8.74], "In 70": [0.12, 0.2, 0.37], "Ga 71": [0.12, 0.23, 0.25], "O 72": [-0.05, -0.14, 0.25], "O 74": [0.17, -0.5, 0.25], "O 76": [0.2, -0.17, 0.01], "O 77": [-0.02, 0.26, -0.06], "Zn 78": [0.24, 2.39, 2.22], "Zn 79": [-0.04, 0.16, -0.14], "Ga 84": [0.06, -0.21, 0.23], "Ga 86": [0.11, 0.17, -0.11], "O 87": [-0.11, -0.2, 0.05], "O 88": [-0.97, -2.17, 0.4], "O 89": [0.81, 0.32, 0.43], "O 90": [0.12, 0.23, 0.01], "O 91": [0.19, -0.05, -0.04], "O 92": [0.27, 0.7, 0.11], "O 93": [-0.78, -2.44, 8.31], "O 94": [-0.04, 0.51, 7.68], "O 96": [-0.51, 1.62, 0.29], "H 97": [-0.75, -2.21, -0.64], "H 99": [-0.34, 0.82, -0.15], "Cl 100": [-0.23, 0.35, 0.74], "H 101": [-0.96, -0.28, 0.36], "Cl 102": [0.04, -0.01, 0.3], "H 103": [-1.15, 0.92, 1.45], "H 104": [0.16, -0.55, 0.28], "H 105": [-1.22, -3.62, 8.09], "Cl 107": [2.31, 2.99, -0.35], "H 108": [0.16, 2.31, -0.96], "Cl 109": [-3.5, 2.04, 4.57], "H 110": [0.45, -0.05, -0.08], "H 111": [0.35, 0.99, 0.03], "Cl 112": [0.23, -0.49, 0.31], "Cl 113": [0.25, 0.27, 0.0], "H 114": [0.23, 0.36, 7.28], "H 115": [0.09, 0.22, -0.03], "Cl 117": [0.46, 0.9, 1.08], "Cl 118": [0.33, -1.93, 8.24], "H 119": [-0.74, -1.89, 0.84], "H 120": [-0.39, -0.2, -0.41]}}, "run_times": ["r²SCAN relaxation in VASP (121 atoms): 1,364 s on 32 vCPUs (Intel Xeon).", "single point in VASP (r²SCAN), 8 runs (115 to 121 atoms): 181 to 1,244 s each on 32 vCPUs (AMD EPYC, Intel Xeon).", "single points of a free atom or molecule in VASP, in several spin states (r²SCAN), 5 runs (2 to 6 atoms): 57 to 436 s each on 16 vCPUs (AMD EPYC, Intel Xeon).", "a leg of a r²SCAN trajectory in VASP, 34 runs (121 atoms): 288 to 5,234 s each on 32 vCPUs (AMD EPYC, Intel Xeon).", "single points in VASP (r²SCAN, r²SCAN+rVV10, PBEsol, RPBE), 2 runs (119 to 121 atoms): 270 to 1,089 s each on 32 vCPUs (AMD EPYC, Intel Xeon).", "single points of a free atom or molecule in VASP, in several spin states (r²SCAN, r²SCAN+rVV10, PBEsol, RPBE) (2 atoms): 75 s on 16 vCPUs (Intel Xeon).", "r²SCAN single point in VASP, with Bader's charges by critic2 (121 atoms): 226 s on 32 vCPUs (AMD EPYC).", "single points in VASP (r²SCAN, HSE06), 2 runs (119 to 121 atoms): 805 to 2,269 s each on 32 vCPUs (AMD EPYC, Intel Xeon).", "single points of a free atom or molecule in VASP, in several spin states (r²SCAN, HSE06) (2 atoms): 123 s on 16 vCPUs (AMD EPYC)."]}